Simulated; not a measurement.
{"material": "amorphous Zr₅₀Bi₂₅Ti₂₅ oxide", "nominal_atomic_percent": {"Bi": 8.7, "O": 65.22, "Ti": 8.7, "Zr": 17.39}, "how_its_cells_were_made": "The learned potential PET-MAD-S 1.6 cooled 6 melts of about 100 atoms (starting temperature 3700 to 4400 K) at 82 to 96 K/ps, with its pressure corrected to DFT's, to 45% of their starting temperature, and then to 300 K in a few ps. VASP, in r²SCAN+rVV10 without spin, then relaxed each glass's atoms and volume at 0 K. Springs kept the hot anions from pairing. So fast a quench leaves more disorder than a real glass has, and the composition may really crystallise or unmix.", "cell": "Number 5 of 6. One cell's values scatter about the glass's.", "atoms_in_the_cell": {"Bi": 10, "O": 67, "Ti": 8, "Zr": 18}, "structure": {"method": "A learned potential's quench, last relaxed in r²SCAN+rVV10 by our DFT code.", "cubic_cell_side_angstrom": 11.025, "positions_angstrom": {"Bi": [[7.99, 9.86, 5.15], [3.48, 2.44, 7.14], [4.65, 10.91, 4.53], [0.6, 6.47, 1.5], [3.31, 9.55, 9.52], [1.71, 4.72, 4.68], [5.7, 4.8, 8.45], [8.73, 1.88, 10.0], [1.41, 3.59, 9.83], [9.18, 4.37, 3.02]], "O": [[7.82, 4.18, 10.29], [7.58, 6.28, 8.87], [3.21, 6.19, 4.23], [8.33, 7.51, 6.03], [10.8, 6.97, 10.66], [5.65, 6.93, 3.76], [8.45, 2.73, 7.43], [6.68, 0.46, 4.16], [4.74, 10.14, 8.1], [7.04, 5.24, 2.15], [4.65, 7.78, 9.47], [8.8, 6.76, 3.61], [1.04, 0.72, 3.9], [4.38, 2.79, 9.02], [7.92, 2.81, 1.57], [6.49, 1.27, 9.77], [9.56, 0.13, 5.75], [6.66, 4.1, 5.62], [10.76, 2.76, 3.21], [0.05, 2.04, 6.19], [5.5, 6.53, 6.79], [1.04, 10.14, 8.69], [10.81, 9.66, 10.66], [1.37, 10.14, 6.17], [9.98, 9.03, 7.44], [5.41, 9.22, 5.56], [8.86, 0.08, 8.74], [8.08, 7.15, 0.58], [4.75, 9.56, 2.83], [2.73, 0.86, 9.99], [1.95, 5.17, 0.09], [3.81, 4.44, 6.39], [7.55, 9.43, 2.19], [8.92, 0.34, 0.66], [1.28, 4.57, 7.65], [10.96, 8.56, 4.67], [6.79, 8.59, 8.1], [8.87, 8.36, 9.64], [4.54, 10.46, 0.02], [1.78, 7.23, 8.96], [3.2, 7.95, 6.82], [0.49, 2.24, 0.39], [7.14, 0.09, 6.7], [6.95, 9.61, 10.65], [6.09, 0.69, 1.52], [10.39, 8.59, 1.93], [9.97, 5.07, 1.12], [10.35, 4.11, 9.4], [1.09, 6.76, 6.13], [9.67, 11.02, 3.26], [2.84, 7.81, 0.94], [8.52, 2.16, 4.27], [11.02, 1.55, 8.84], [5.67, 5.63, 10.54], [4.05, 5.63, 1.69], [3.3, 2.01, 1.46], [5.55, 7.87, 1.13], [1.23, 10.96, 1.45], [9.92, 4.79, 5.83], [5.2, 3.29, 0.69], [0.11, 5.69, 3.7], [3.62, 5.45, 8.83], [9.99, 6.53, 8.19], [4.74, 3.74, 3.67], [5.18, 1.77, 6.17], [2.13, 3.82, 2.74], [2.33, 8.84, 3.76]], "Ti": [[5.03, 8.32, 7.09], [8.53, 7.66, 7.81], [5.8, 9.9, 1.28], [1.74, 8.55, 5.54], [3.92, 3.81, 2.14], [10.39, 1.42, 4.5], [2.31, 6.16, 7.64], [6.79, 4.17, 0.74]], "Zr": [[7.22, 2.19, 5.87], [3.65, 6.34, 10.79], [5.18, 5.32, 5.04], [7.24, 7.26, 2.5], [3.88, 7.59, 2.73], [10.74, 0.04, 7.4], [6.86, 10.66, 8.63], [0.0, 8.32, 9.1], [7.93, 0.97, 2.41], [9.01, 9.27, 0.48], [0.43, 9.83, 3.04], [10.09, 6.77, 5.23], [6.59, 7.62, 10.17], [10.31, 3.6, 7.29], [0.82, 0.38, 10.46], [4.58, 1.51, 10.8], [9.29, 5.72, 10.13], [1.37, 1.91, 2.19]]}}, "density": {"method": "The volume that VASP's r²SCAN+rVV10 gave after the learned potential's quench.", "known_error": "It was 4% from the measured density (root mean square) in 45 oxide glasses and dense films.", "g_per_cm3": 6.43}, "thermal_conductivity": {"method": "Calculated by the harmonic theory of Allen and Feldman, in r²SCAN+rVV10 without spin, by our plane-wave PAW DFT code. That relaxed the cell's atoms again at its volume, to 0.003 eV/Å, and found its force constants by perturbation theory, at 500 eV and Γ. They were interpolated to 4×4×4 wavevectors, with the long-ranged forces of the Born charges. A mode's diffusivity sums its couplings to the others by the heat flux, and we gave that sum's delta function a Gaussian's standard deviation of 1 meV, which is four spacings of the lower half of the modes. The modes have Bose–Einstein statistics, and the structure is frozen at every temperature. Anharmonicity, the long free paths of sound waves, any electrons' heat and a film's interfaces are left out.", "known_error": "It usually reads low, and it failed its check on films. For about 55 bulk oxide glasses at room temperature, it gave a median 0.8 of the measured value, and 0.65 to 1.1 for eight in ten. About a quarter of those were measured as diffusivities, which we multiplied by our own heat capacities. For 19 oxide and nitride films the median was 0.8 too, but that range was 0.5 to 1.6, and it predicted the changes between one laboratory's films no better than assuming none. In–Zn and In–Ga–Zn oxides read 0.45 to 0.75, and no oxide of Hf or Zr could be checked. Other temperatures are nearly unchecked, and the cold values can be much lower still, as Si₃N₄'s was at 100 K.", "at_300_k_w_per_m_k": 0.826, "along_x_y_and_z_at_300_k_w_per_m_k": [0.796, 0.803, 0.879], "by_temperature_w_per_m_k": {"100 K": 0.378, "150 K": 0.549, "200 K": 0.674, "250 K": 0.763, "300 K": 0.826, "400 K": 0.903, "500 K": 0.945, "600 K": 0.971}}, "dielectric_response": {"method": "Perturbation theory in r²SCAN+rVV10 by our DFT code, on a shifted 2×2×2 mesh, with the ions' part from the harmonic modes at Γ. One soft mode can dominate that part in a cell.", "known_error": "These weren't themselves checked against measurements. In 356 oxide cells both constants were a median 2% above those of a method in VASP, whose static constant erred by about 25% against measured oxides. That one was 1.6 to 1.8 times too high for five of nine films with much La or Zr, and only 0.4 to 0.6 of the four highest measured constants, those of Nb₂O₅, SrTa₂O₆, LaLuO₃ and a bismuth borate.", "electronic_dielectric_constant": 5.22, "static_dielectric_constant": 32.0, "mean_born_charges_e": {"Bi": 4.35, "O": -2.67, "Ti": 4.91, "Zr": 5.34}}, "run_times": ["r²SCAN+rVV10 relaxation, perturbation theory with a field and Allen–Feldman sums in our DFT code (103 atoms): 705 s on 16 vCPUs (AMD EPYC)."]}